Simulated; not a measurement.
{"formula": "K2PbHfTe4", "space_group": "P2/m", "property": "refractive index and optical absorption", "method": {"name": "r²SCAN with spin–orbit coupling, by independent particles, with the shift that would give HSE06's gap without the coupling, and without excitons, local fields or phonons", "program": "dft", "known_error": "In our tests it missed 15 measured gaps of compounds of Tl, Pb or Bi by 0.4 eV on average, mostly too low, and eight refractive indices were 4% too high."}, "notes": ["Each transition is smeared by 0.1 eV, which limits how well an onset is placed.", "The remaining notes are on the crystal's structure and ground state.", "Without spin–orbit coupling, the gap in r²SCAN+rVV10 of a compound of Pb, Bi or Po can be far wider than the real one, as it is in PbTe and Bi₂Te₃.", "With spin–orbit coupling a gap in r²SCAN+rVV10 is usually too narrow, so it needn't be nearer the real one than the gap without."], "values": {"refractive_index_at_long_wavelengths": 3.07, "electronic_permittivity": 9.52, "refractive_index_at_589_nm": 4.01, "refractive_index_at_589_nm_by_polarisation": {"nearly perpendicular to the ab plane": 3.01, "along b": 3.62, "at 3° from a": 5.4}, "birefringence_at_long_wavelengths": 0.661, "birefringence_at_589_nm": 2.394, "abbe_number": null, "onset_of_direct_absorption_at_1_per_μm_eV": 1.11, "onset_above_band_gap_eV": 0.38, "onset_of_direct_absorption_at_10_per_μm_eV": 1.92, "direct_absorption_at_589_nm_per_μm": 25, "efficiency_of_an_ideal_solar_cell_0.5_μm_thick_by_direct_absorption_percent": 18.9}, "structure": {"cell": {"a": 7.876, "b": 4.367, "c": 8.367, "beta": 106.51}, "sites": [["K", "1a", 0, 0, 0], ["K", "1e", 0.5, 0.5, 0], ["Pb", "1f", 0, 0.5, 0.5], ["Hf", "1g", 0.5, 0, 0.5], ["Te", "2m", 0.2662, 0, 0.7103], ["Te", "2n", 0.2885, 0.5, 0.2995]], "relaxed_in": "r²SCAN+rVV10", "starting_structure": "a calculated one from the Alexandria database"}, "ground_state": {"method": "r²SCAN+rVV10", "program": "dft", "energy_above_hull_meV_per_atom": 6, "magnetic_order": "none"}, "notes_on_the_results": {"notes": ["Every transition is moved up by 0.31 eV, which without the coupling would make the least direct gap 0.96 eV, as in HSE06. The coupling narrows r²SCAN's least direct gap by 0.13 eV, to 0.53 eV, which the shift makes 0.83 eV. It narrows r²SCAN's band gap by 0.13 eV, and the same change turns the 0.86 eV in HSE06 into 0.73 eV.", "Some polarisation reaches 1 per μm at 0.93 eV, and at 1.95 eV all of them do, a spread of 1.02 eV. The first polarisation lies along b and the last perpendicular to the ab plane, 90° apart.", "Up to 8 eV, the mean ε₂, smoothed by 0.1 eV, has peaks of 11 at 2.2 eV and 9.7 at 4.6 eV.", "Light of 589 nm lies above the direct gap, so the index there is the real part of a complex one, which we haven't tested and which can change fast with the wavelength. The mean index doesn't rise from 656 nm to 486, where it is 3.83 and 3.10, so it has no Abbe number.", "The mean indices, the absorption, its onsets and the efficiency are from n and k averaged over the three principal polarisations, whose permittivities are the eigenvalues of the complex tensor. The electronic permittivity is the mean of those eigenvalues in the static limit, and so needn't be the mean index squared. At 589 nm the three polarisations have indices of 3.01, 3.62 and 5.40, and coefficients 4πk/λ of 1.7, 26 and 48 per μm. The onsets that are given for single polarisations are for linear ones, which needn't be these. Where the polarisations differ much, a real film or powder can be far from their mean, depending on its grains' size and orientation.", "Sunlight (AM1.5G) offers 59.0 mA/cm² above the band gap of 0.73 eV, of which a film 500 nm thick on a mirror, with no reflection at its front, absorbs 46.1 by direct transitions. With only the radiative loss of a perfect absorber with that gap, a film's efficiency would be 18.9%.", "Without the coupling, by the same functional and shift, absorption would reach 1 per μm at 1.23 eV, which is 0.37 eV above its band gap of 0.86 eV; the spread between polarisations would be 0.85 eV; at 589 nm the absorption would be 12 per μm and the index 4.08; a film's efficiency would be 20.5%."]}, "run_times": {"this_property": ["r²SCAN single point, 2 runs (8 atoms): 6 s (36 k-points) and 20 s (140 k-points) on 4 vCPUs (Intel Xeon).", "r²SCAN single point with band energies (8 atoms, 80 k-points, bands at 139 k-points): 18 s on 16 vCPUs (Intel Xeon).", "r²SCAN single point with band energies, 3 runs (8 atoms, 80 k-points): from 15 s (bands at 10 k-points) to 22 s (bands at 35 k-points) on 4 vCPUs (Intel Xeon), summing to 53 s.", "HSE06 single point with band energies (8 atoms, 54 k-points, bands at 6 k-points): 13 s on 16 vCPUs (AMD EPYC).", "r²SCAN+SOC single point with band energies (8 atoms, 54 k-points, with a search for the band edges over many further k-points): 16 s on 16 vCPUs (Intel Xeon).", "r²SCAN+SOC ground state and band symmetries (8 atoms, 96 k-points): 54 s on 16 vCPUs (AMD EPYC).", "r²SCAN+SOC single point with independent-particle optics (8 atoms, 150 k-points, 1,200-point k-mesh for the optics, 228 bands): 16 min on 16 vCPUs (Intel Xeon).", "r²SCAN single point with independent-particle optics (8 atoms, 150 k-points, 1,200-point k-mesh for the optics, 114 bands): 42 s on 16 vCPUs (AMD EPYC).", "r²SCAN single point with independent-particle optics (8 atoms, 120 k-points, 60-point k-mesh for the optics, 114 bands, k·p interpolation between the k-points): 73 s on 4 vCPUs (Intel Xeon).", "Together these used 5.0 vCPU-hours."]}}